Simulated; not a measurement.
{"formula": "BiPtTeO6", "space_group": "P-31c", "property": "orbital make-up of the electronic states", "method": {"name": "r²SCAN, with Löwdin's projections of the states", "program": "our DFT code", "known_error": "In our tests on 61 crystals, our DFT code and VASP agreed within 0.05 eV on a centre and 1 point on a share nine times in ten, but another choice of orbitals often changes a share by 10 to 60% of itself, and typically moves a centre by 0.1 eV, or by 0.3 for an early metal's d and 0.7 for a metal's p."}, "notes": ["Our DFT code projects the states on free atoms' orbitals, made orthogonal by Löwdin's method, and our own script averages over energy, so counts and shares are approximate.", "A shell's centre is the mean energy of the middle 80% of its filled states, over all its element's atoms, and its marks are the means around their 10% and 90% points. Its count includes its share of the bonds, so a formally empty shell has one too.", "What a shell has below the lowest energy that is counted, as in the 2s bands of N, O and F, is left out, so its count can be short.", "Energies are from the Fermi level, and states are counted down to −12 eV, or −17 for Bi 6s and Te 5s. A shell may have gaps between its marks, so its centre is a mean and needn't be a level. Weight in a distant band can pull a mark far out, and the centre too.", "Densities of states are of both spins, and are converged to about 5%, except beside narrow peaks and in dips. Those at the Fermi level are averaged over about 0.1 eV, so beside a steep edge they take in its tail.", "The rest of the states lies in shells that aren't named, such as most elements' outer s, or in no orbital, as between the atoms. Most metals' empty p shells aren't projected on, so their neighbours' counts and shares take in part of that weight.", "These states are calculated without spin–orbit coupling, which would split Bi 6p, Pt 5d and Te 5p."], "structure": {"cell": {"a": 5.342, "c": 10.027}, "sites": [["Bi", "2b", 0, 0, 0], ["Pt", "2c", "1/3", "2/3", 0.25], ["Te", "2d", "2/3", "1/3", 0.25], ["O", "12i", -0.0051, 0.359, 0.1414]], "relaxed_in": "r²SCAN", "starting_structure": "a calculated one from the Alexandria database"}, "values": {"filled_shells": {"Bi 6s": {"electrons_per_atom": 1.8, "centre_eV": -10.62, "lower_mark_eV": -13.0, "upper_mark_eV": -3.6}, "Bi 6p": {"electrons_per_atom": 1.3, "centre_eV": -5.84, "lower_mark_eV": -8.7, "upper_mark_eV": -0.8}, "Pt 5d": {"electrons_per_atom": 7.7, "centre_eV": -5.18, "lower_mark_eV": -8.5, "upper_mark_eV": -2.3}, "Te 5s": {"electrons_per_atom": 1.0, "centre_eV": -11.27, "lower_mark_eV": -13.3, "upper_mark_eV": -1.7}, "Te 5p": {"electrons_per_atom": 1.4, "centre_eV": -8.03, "lower_mark_eV": -9.0, "upper_mark_eV": -4.7}, "O 2p": {"electrons_per_atom": 4.8, "centre_eV": -5.55, "lower_mark_eV": -8.4, "upper_mark_eV": -3.1}}, "states_at_the_fermi_level_per_eV_per_atom": 0.2, "mean_states_per_eV_per_atom_in_ranges_from_the_fermi_level": {"−1.5 to 0 eV": 0.074, "−0.3 to 0 eV": 0.18, "0 to 0.3 eV": 0.28, "0 to 1.5 eV": 0.37}, "shares_at_the_fermi_level_percent": {"O 2p": 35, "Pt 5d": 26, "Bi 6p": 15, "Te 5s": 11, "Te 5p": 2, "Bi 6s": 1, "the rest": 11}, "states_at_the_fermi_level_per_eV_per_atom_of_its_element": {"Bi 6s": 0.01, "Bi 6p": 0.26, "Pt 5d": 0.46, "Te 5s": 0.19, "Te 5p": 0.038, "O 2p": 0.1}}, "ground_state": {"method": "r²SCAN", "program": "our DFT code", "energy_above_hull_meV_per_atom": 106, "magnetic_order": "none"}, "notes_on_the_results": {"notes": ["Within 1.5 eV of the Fermi level the density of states, per eV and atom and averaged over about 0.1 eV, is highest (0.89) at +1.00 eV. It stays above half of that from +0.83 to +1.08 eV. Unaveraged, it is under 0.002, as in a gap or a very light band, from about −2.08 to −0.73 eV.", "The remaining notes are on the crystal's structure and ground state.", "Spin–orbit coupling takes the ground state's density of states at the Fermi level from 0.20 to 0.28 per eV per atom."]}, "run_times": {"this_property": ["Our DFT code, r²SCAN single point with density of states (18 atoms, 256 k-points, 1,372-point k-mesh for the density of states): 22 s on 16 vCPUs (AMD EPYC)."]}}